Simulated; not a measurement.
{"formula": "HfNi2Zn3", "space_group": "P6/mmm", "property": "optical response and colour of a metal", "method": {"name": "r²SCAN", "program": "dft", "known_error": "In our tests on 21 metals, its reflectance near 633 nm missed the measured one by 4 percentage points in the median, but by 19 to 28 in copper, TiN and AuAl₂, and in an earlier test by 38 in VN."}, "notes": ["The spectrum is that of independent particles, without local fields or spin–orbit coupling. The free electrons' damping isn't calculated, but taken as 0.1 eV. The transitions between bands are smeared by 0.1 eV, and their lifetimes, which would smooth peaks and dips, are left out.", "A reflectance is a flat surface's at normal incidence, and the colour is that of its mirror reflection in daylight. They and ε are means over polarisations. The film is free-standing and has that mean ε, and the sunlight is AM1.5G. The sphere is far smaller than the wavelength, and a value for a range is a mean over photon energy.", "The lowest plasmon is taken as the first energy at which ε₁ rises through zero with an ε₂ under 2, or under 5 if that zero is sharp. The strongest peak of energy loss can lie far higher. Over 8 eV ε₁ often grazes zero, so the plasmon can be many eV wide, and another zero could have counted. Its energy hasn't been tested against measurement."], "values": {"unscreened_plasma_energy_of_free_electrons_eV": 4.77, "least_unscreened_plasma_energy_over_polarisations_eV": 4.05, "polarisation_of_plasmon_and_onset": "along c", "lowest_plasmon_eV": 13.34, "interband_onset_eV": null, "reflectance_percent": {"450 nm": 48, "550 nm": 49, "633 nm": 53, "650 nm": 55}, "permittivity_at_633_nm": {"ε1": -2.5, "ε2": 15}, "interband_ε2": {"0.5 eV": 65, "0.75 eV": 32, "1 eV": 30, "1.25 eV": 28, "1.5 eV": 29, "2 eV": 15, "3 eV": 14, "5 eV": 6.8}, "plasmonic_quality_−ε1/ε2_at_633_nm": 0.17, "colour_CIELAB": {"L*": 76, "a*": 1, "b*": 2, "C*": 2}, "sunlight_absorbed_by_an_opaque_piece_percent": 39, "daylight_through_a_10_nm_film_percent": 29, "width_of_hyperbolic_range_eV": 0.0, "absorption_of_a_small_sphere_in_water_um2_per_um3": {"400 to 700 nm": 17, "700 to 1350 nm": 5.2}, "mean_interband_ε2_from_800_to_2500_nm": 33}, "structure": {"cell": {"a": 4.85, "c": 4.067}, "sites": [["Hf", "1a", 0, 0, 0], ["Ni", "2c", "1/3", "2/3", 0], ["Zn", "3g", 0.5, 0, 0.5]], "relaxed_in": "r²SCAN", "starting_structure": "a calculated one from the Alexandria database"}, "ground_state": {"method": "r²SCAN", "program": "dft", "energy_above_hull_meV_per_atom": 13, "magnetic_order": "none"}, "notes_on_the_results": {"notes": ["The free electrons' plasma energy is 4.77 eV (4.1 across c and 5.9 along c). The plasmon is given for light polarised along c, where the crystal conducts best. That polarisation's ε₁ first rises through zero at 1.80 eV, but with an ε₂ of 12 that is too damped to count as a plasmon. The lowest zero that is sharp, or has little loss, is the plasmon at 13.34 eV.", "Up to 8 eV, the mean ε₂ of the transitions between bands has a local peak of 6.4 at 7.1 eV. For light polarised along c, the ε₂ of the transitions between bands is already over 1 at 0.3 eV, the lowest energy that is looked at, so no onset is given. A clear window, in which it stays under 1 just above the plasmon, is looked for only where the plasmon lies under 5 eV.", "At 633 nm, by axis, ε is −4.3 + 14i across c and 1.1 + 17i along c. Depending on the polarisation, it reflects 55% across c and 50% along c, a contrast of 5 points.", "The absorption of a small sphere of it in water has no strong, clear peak between 0.5 and 5 eV, but rises to 71 μm² per μm³ by 5 eV. The sphere's plasmon needs ε₁ near −3.5 and a small ε₂.", "From 2.61 eV to 3.27 eV, ε₁ is negative for one polarisation and positive for another, and that is the widest of several such stretches. But to count as hyperbolic it has to be larger in size than ε₂ in both, and no such range is 0.05 eV wide. Within that stretch it comes nearest at 2.80 eV, where ε is 1.9 + 15i across c and −2.9 + 12i along c."]}, "run_times": {"this_property": ["r²SCAN single point with independent-particle optics (6 atoms, 891 k-points, 92 bands, k·p interpolation between the k-points): 57 s on 4 vCPUs (Intel Xeon)."]}}